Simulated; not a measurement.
{"material": "amorphous In₅₁Sn₂₄Si₁₄Ga₁₁ oxide", "family": "amorphous oxide semiconductors", "design": {"base": "In", "second": "Ga", "second_percent": 11, "third": "Sn", "third_percent": 24, "fourth": "Si", "fourth_percent": 14}, "nominal_atomic_percent": {"Ga": 4.09, "In": 18.96, "O": 62.83, "Si": 5.2, "Sn": 8.92}, "method": "One cell of this glass, which learned potentials quenched from the melt and DFT then relaxed. One cell's values scatter about the glass's. Springs kept the hot anions from pairing. So fast a quench leaves more disorder than a real glass has, and the composition may really crystallise or unmix. VASP then calculated the cells in r²SCAN+rVV10 at one k-point, without spin. A cell counts as relaxed if no force is over 0.15 eV/Å. A learned potential proposes how the ions follow a strain or a field, and directions in which it slides are pinned. That can leave one cell's modulus a fifth too high. The moduli are Voigt's averages, an upper bound. Neighbours are counted within 1.32 times the cation's usual distance to its three nearest anions, and their means are over the cations. The mean bond length averages each kind of bond's median. The formation energy is from the elements' crystals and molecules, whose runs had their own cutoff and k-meshes, with no correction. The electrons' responses are plain r²SCAN's. ε∞ is from our DFT code, by perturbation theory on a 3×3×3 mesh, with the cells as VASP had relaxed them. The ions' part of κ is VASP's, with Born charges from a finite field at one k-point. The spectrum is VASP's, of independent electrons on a 3×3×3 mesh, with the empty bands raised by HSE06's shift. Tauc's line is fitted where α is 30,000 to 200,000 per cm, and no gap is given where it ends well below the cells' lowest transitions. The index is at 633 nm, from our DFT code's ε∞, with that spectrum's dispersion.", "check_against_measurements": {"summary": "Against measurements on dense films and bulk glasses of oxides and oxynitrides, this method's mean error, and its root-mean-square error in a change, were: density 1% low and 5% (45 cases); Young's modulus 18% low and 21% (29 cases); index 1% high and 3% (34 cases); dielectric constant κ 3% low and 37% (76 cases); Tauc gap 13% low and 23% (31 cases, and 1 with no value). Over amorphous materials of all sorts, they were 1% high and 2% for 50 bond lengths, and 1% high and 13% for 53 coordination numbers. No formation energy or thermal conductivity was compared. Those cases had ε∞ from VASP's finite field at one k-point, so the index and κ with our DFT code's ε∞ haven't been compared with measurements.", "properties": {"density": {"bar": "met", "least_change_taken_as_resolved": "12%"}, "Young's modulus": {"bar": "missed, with an error in a change of 21% (23% among films), against a bar of 11% and 64% for predicting no change", "least_change_taken_as_resolved": "26%"}, "refractive index": {"bar": "missed, with an error in a change of 4.1% among films, against a bar of 3.5% and 19% for predicting no change", "least_change_taken_as_resolved": "7%"}, "dielectric constant κ": {"bar": "missed, with an error in a change of 37% (45% among films), against a bar of 15% and 90% for predicting no change", "least_change_taken_as_resolved": "57%"}, "mean bond length": {"bar": "missed, with an error in a change of 2.7% among films, against a bar of 2% and 22% for predicting no change", "least_change_taken_as_resolved": "4%"}, "mean coordination number": {"bar": "missed, with an error in a change of 13% (15% among films), against a bar of 10% and 69% for predicting no change", "least_change_taken_as_resolved": "17%"}}}, "atoms_in_the_cell": {"Ga": 4, "In": 20, "O": 64, "Si": 5, "Sn": 9}, "density_g_per_cm3": 6.37, "youngs_modulus_gpa": 115.5, "mean_coordination": 5.632, "mean_bond_length_angstrom": 2.081, "formation_energy_ev_per_atom": -1.997, "static_dielectric_constant": 16.031, "refractive_index": 2.075, "bulk_modulus_gpa": 120.045, "shear_modulus_gpa": 43.109, "electronic_dielectric_constant": 4.119, "hse06_gap_between_levels_at_gamma_ev": 2.429, "failures": [], "structure_from_the_learned_potential": {"cubic_cell_side_angstrom": 10.798, "positions_angstrom": {"Ga": [[2.64, 4.194, 1.727], [4.628, 6.829, 0.933], [5.226, 0.103, 5.521], [10.056, 0.987, 9.064]], "In": [[2.602, 1.06, 0.942], [6.587, 4.477, 2.148], [3.59, 9.308, 3.045], [0.358, 8.583, 4.37], [8.257, 7.727, 1.535], [6.933, 1.775, 8.016], [2.329, 5.777, 9.593], [8.896, 0.597, 5.571], [2.056, 9.221, 9.926], [7.673, 1.807, 0.432], [4.849, 2.242, 3.384], [4.954, 3.477, 10.338], [10.229, 3.538, 1.508], [9.842, 8.204, 9.525], [8.094, 4.954, 9.807], [1.098, 5.891, 6.785], [6.153, 7.515, 4.243], [3.449, 8.294, 6.55], [3.566, 3.067, 6.877], [0.857, 6.939, 1.622]], "O": [[9.744, 3.509, 3.587], [5.821, 2.571, 1.45], [10.262, 9.748, 5.847], [4.771, 1.882, 8.347], [5.67, 4.053, 6.552], [6.56, 3.496, 4.04], [1.865, 8.297, 2.842], [4.438, 7.124, 2.9], [3.444, 0.075, 9.781], [1.367, 2.92, 2.35], [6.942, 10.797, 1.328], [6.223, 7.925, 0.811], [9.576, 3.836, 8.911], [2.586, 4.354, 5.522], [7.216, 5.915, 8.087], [7.917, 5.135, 5.579], [6.822, 3.189, 9.569], [8.236, 3.87, 0.932], [2.904, 5.83, 0.796], [8.553, 0.324, 3.5], [10.288, 6.762, 7.836], [1.286, 1.905, 5.1], [6.146, 10.314, 9.31], [4.741, 6.417, 5.552], [3.183, 2.938, 0.415], [5.072, 7.809, 7.984], [0.589, 2.077, 9.667], [2.46, 1.209, 7.546], [5.936, 0.428, 3.769], [6.932, 0.017, 6.528], [7.004, 7.963, 6.053], [8.81, 6.698, 10.6], [0.091, 10.109, 8.962], [8.375, 8.583, 8.092], [7.16, 8.931, 3.114], [10.198, 1.206, 7.158], [2.042, 10.237, 5.234], [4.237, 10.471, 1.479], [8.295, 1.007, 9.366], [4.458, 1.783, 5.421], [3.841, 8.233, 10.702], [10.718, 4.882, 5.455], [10.101, 8.494, 2.5], [5.612, 5.303, 0.484], [2.019, 7.23, 5.272], [0.428, 0.093, 3.356], [10.039, 5.772, 2.182], [9.542, 7.212, 5.008], [2.979, 0.87, 3.189], [1.254, 10.359, 0.751], [4.626, 9.174, 4.875], [2.845, 6.552, 7.743], [1.397, 4.297, 8.308], [9.111, 9.403, 0.342], [0.975, 7.451, 10.348], [9.671, 1.468, 1.087], [4.082, 4.242, 3.011], [7.743, 2.475, 6.195], [1.691, 5.348, 3.124], [0.636, 4.468, 10.768], [4.497, 10.297, 7.229], [4.162, 4.588, 8.697], [2.096, 9.197, 7.798], [7.469, 6.192, 3.056]], "Si": [[1.691, 0.648, 4.176], [6.978, 3.78, 5.581], [3.782, 0.559, 8.273], [0.3, 3.648, 9.362], [7.149, 10.533, 2.934]], "Sn": [[5.255, 5.85, 7.531], [0.9, 10.61, 7.027], [8.577, 6.942, 6.82], [10.228, 10.417, 1.675], [3.303, 5.866, 4.221], [5.424, 9.614, 0.168], [6.533, 9.163, 7.723], [0.925, 3.652, 4.273], [9.265, 5.476, 4.03]]}}, "structure_relaxed_by_dft": {"cubic_cell_side_angstrom": 10.782, "positions_angstrom": {"Ga": [[2.607, 4.19, 1.694], [4.635, 6.817, 0.923], [5.216, 0.106, 5.508], [10.057, 1.018, 9.08]], "In": [[2.565, 1.073, 0.927], [6.546, 4.466, 2.143], [3.578, 9.287, 3.031], [0.356, 8.565, 4.367], [8.244, 7.708, 1.536], [6.929, 1.771, 8.001], [2.362, 5.808, 9.569], [8.9, 0.621, 5.556], [2.047, 9.21, 9.914], [7.649, 1.806, 0.426], [4.817, 2.23, 3.363], [4.94, 3.461, 10.3], [10.195, 3.516, 1.515], [9.825, 8.194, 9.508], [8.065, 4.948, 9.812], [1.09, 5.88, 6.771], [6.143, 7.502, 4.233], [3.438, 8.294, 6.533], [3.56, 3.063, 6.86], [0.839, 6.926, 1.608]], "O": [[9.718, 3.486, 3.593], [5.784, 2.553, 1.427], [10.241, 9.741, 5.845], [4.769, 1.883, 8.338], [5.664, 4.028, 6.543], [6.539, 3.472, 4.025], [1.859, 8.269, 2.83], [4.434, 7.109, 2.886], [3.435, 0.084, 9.777], [1.364, 2.888, 2.352], [6.929, 10.78, 1.318], [6.221, 7.921, 0.807], [9.581, 3.799, 8.998], [2.582, 4.344, 5.497], [7.217, 5.892, 8.068], [7.891, 5.13, 5.563], [6.814, 3.197, 9.532], [8.205, 3.858, 0.953], [2.92, 5.833, 0.785], [8.554, 0.332, 3.477], [10.27, 6.75, 7.825], [1.265, 1.895, 5.103], [6.138, 10.313, 9.294], [4.743, 6.386, 5.531], [3.167, 2.938, 0.386], [5.071, 7.794, 7.973], [0.651, 2.069, 9.702], [2.456, 1.214, 7.533], [5.934, 0.436, 3.763], [6.929, 0.025, 6.514], [6.992, 7.956, 6.04], [8.799, 6.687, 10.583], [0.089, 10.099, 8.957], [8.356, 8.566, 8.087], [7.157, 8.919, 3.118], [10.195, 1.233, 7.159], [2.045, 10.214, 5.24], [4.225, 10.462, 1.479], [8.285, 1.001, 9.354], [4.432, 1.782, 5.407], [3.839, 8.222, 10.666], [10.692, 4.865, 5.451], [10.081, 8.472, 2.502], [5.631, 5.296, 0.442], [2.015, 7.214, 5.25], [0.431, 0.076, 3.362], [10.01, 5.754, 2.182], [9.531, 7.201, 5.006], [2.977, 0.869, 3.188], [1.242, 10.335, 0.759], [4.617, 9.156, 4.862], [2.839, 6.558, 7.71], [1.396, 4.315, 8.326], [9.09, 9.382, 0.34], [0.973, 7.433, 10.323], [9.656, 1.459, 1.063], [4.078, 4.245, 2.981], [7.755, 2.473, 6.181], [1.676, 5.333, 3.103], [0.681, 4.459, 0.037], [4.495, 10.278, 7.223], [4.161, 4.604, 8.679], [2.102, 9.196, 7.794], [7.443, 6.177, 3.051]], "Si": [[1.692, 0.642, 4.179], [6.966, 3.765, 5.562], [3.776, 0.561, 8.266], [0.343, 3.645, 9.406], [7.142, 10.521, 2.924]], "Sn": [[5.262, 5.841, 7.501], [0.892, 10.603, 7.031], [8.559, 6.931, 6.809], [10.197, 10.398, 1.677], [3.293, 5.857, 4.2], [5.415, 9.61, 0.168], [6.524, 9.158, 7.706], [0.916, 3.638, 4.265], [9.24, 5.466, 4.023]]}}, "run_times": ["r²SCAN response to a field in our DFT code, 4 runs (97 to 102 atoms): 28 to 33 s each on one H100."]}